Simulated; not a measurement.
{"formula": "BaScIn", "space_group": "P4/nmm", "property": "electric field gradients and quadrupole couplings", "method": {"name": "r²SCAN", "program": "dft", "known_error": "In our tests on 74 crystals, 83 quadrupole couplings of various elements lay typically 10% from the measured ones, and within 25% four times in five, though small ones can be far off."}, "notes": ["The gradients are for atoms at rest. Vzz is the tensor's principal value of largest size. A coupling is the size of eQVzz/h, for the isotope's tabulated quadrupole moment Q (Stone, IAEA, INDC(NDS)-0833, 2021).", "Spin–orbit coupling is left out, which can move the gradients at and beside In. In our tests it moved some heavy elements' by next to nothing, and Bi's in Bi₂Se₃ by over half."], "caution": "Some of these results are doubtful; see the notes after them.", "values": {"sites": {"Ba": {"Vzz_1e21_V_per_m2": 1.63, "asymmetry": 0.0, "isotope": "137Ba", "quadrupole_coupling_size_MHz": 9.28, "highest_NQR_line_MHz": 4.64}, "Sc": {"Vzz_1e21_V_per_m2": 2.3, "asymmetry": 0.0, "isotope": "45Sc", "quadrupole_coupling_size_MHz": 12.2, "highest_NQR_line_MHz": 2.62}, "In": {"Vzz_1e21_V_per_m2": 8.21, "asymmetry": 0.0, "Vzz_axis": "along c", "isotope": "115In", "quadrupole_coupling_size_MHz": 153, "highest_NQR_line_MHz": 25.5}}}, "structure": {"origin_choice": 2, "cell": {"a": 5.139, "c": 7.97}, "sites": [["Ba", "2c", 0.25, 0.25, 0.3518], ["Sc", "2a", 0.75, 0.25, 0], ["In", "2c", 0.25, 0.25, 0.8075]], "relaxed_in": "r²SCAN", "starting_structure": "a calculated one from the Alexandria database"}, "ground_state": {"method": "r²SCAN", "program": "dft", "energy_above_hull_meV_per_atom": 14, "magnetic_order": "none"}, "notes_on_the_results": {"notes": ["By Löwdin's projections, In's p orbital along the axis of Vzz holds 0.94 electrons, and the two across it 1.02 each on average. These counts move charge from anions to cations, so they compare only between sites with like neighbours, and to about 0.03 electron. In our tests an imbalance of under 0.2 electron followed the gradient poorly.", "At Ba and Sc, a coarser mesh of k-points may change the gradient by up to a quarter, or by 0.04 × 10²¹ V/m² where it is small.", "The remaining notes are on the crystal's structure and ground state.", "The ground state's bands, in r²SCAN, touch or overlap only slightly, and that functional can close a real gap."]}, "run_times": {"this_property": ["r²SCAN single point with electric field gradients (6 atoms, 1,792 k-points): 11 s on 16 vCPUs (AMD EPYC).", "r²SCAN single point with electric field gradients (6 atoms, 968 k-points): 19 s on 4 vCPUs (AMD EPYC).", "r²SCAN single point (6 atoms, 392 k-points): 14 s on 4 vCPUs (AMD EPYC).", "Together these used 5.1 vCPU-minutes."]}}